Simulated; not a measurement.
{"formula": "PbGeO3", "space_group": "Pm-3m", "property": "effective masses", "method": {"name": "r²SCAN without spin–orbit coupling or phonons, as the bare bands' conductivity masses, averaged over each edge's carriers at 300 K", "program": "The DFT code and BoltzTraP2 26.3.1"}, "notes": ["The distance to the next band is the least at one k-point, among the states within 0.1 eV of the edge.", "Spin–orbit coupling on its heavy atoms can change the masses markedly.", "The remaining notes are on the crystal's structure and ground state.", "A real form can lie above another if it is made at high pressure or temperature. DFT can also misrank two forms, as r²SCAN puts rutile above anatase, and hcp Co above bcc."], "caution": "Some of these results are doubtful; see the notes after them.", "structure": {"cell": {"a": 3.84}, "sites": [["Pb", "1a", 0, 0, 0], ["Ge", "1b", 0.5, 0.5, 0.5], ["O", "3c", 0, 0.5, 0.5]], "relaxed_in": "r²SCAN", "starting_structure": "a calculated one from the Materials Project"}, "values": {"electron_mass_mₑ": 0.18, "electron_density_of_states_mass_mₑ": 0.18, "effective_density_of_conduction_states_at_300_K_per_cm3": 1.8e+18, "conduction_bottom_at": "Γ", "distance_to_the_next_conduction_band_eV": "over 5", "hole_mass_mₑ": 0.62, "hole_density_of_states_mass_mₑ": 2.2, "effective_density_of_valence_states_at_300_K_per_cm3": 8.3e+19, "valence_top_at": "X", "distance_to_the_next_valence_band_eV": 1.29}, "ground_state": {"method": "r²SCAN", "program": "dft", "energy_above_hull_meV_per_atom": 177, "magnetic_order": "none"}, "notes_on_the_results": {"notes": ["Electrons, whose edge lies at Γ: 0.18 mₑ in all directions. Their density-of-states mass, with all bands and valleys, is 0.18 mₑ. At the edge's own wavevector, the next band lies 8.84 eV higher. Among the states within 0.1 eV of the edge, that vertical distance falls to about 8.57 eV.", "The gap of these bands, 0.15 eV, is well under HSE06's with spin–orbit coupling, 0.83, so a light band's mass is probably too light.", "The remaining notes are on the crystal's structure and ground state.", "The crystal lies 177 meV per atom above another structure of this formula, a measured one (COD 2209159) in space group R-3.", "In r²SCAN, a gap as narrow as this crystal's is often half the real one, or less."], "on_the_method": {"known_error": "These bands' gap is far from HSE06's, which our tests don't cover, and a light band's mass can then be off by a factor of two or more."}}, "run_times": {"this_property": ["r²SCAN single point with band energies, 6 runs (5 atoms, 500 k-points): from 5 s (bands at 56 k-points) to 10 s (bands at 320 k-points) on 4 vCPUs, summing to 50 s.", "BoltzTraP2, band interpolation and Boltzmann transport (5 atoms, 4 bands, 500 irreducible k-points): 77 s on 4 vCPUs (AMD EPYC).", "Together these used 8.5 vCPU-minutes."]}}